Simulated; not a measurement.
{"formula": "YAg3Sc2Se6", "space_group": "C2/m", "property": "refractive index and optical absorption", "method": {"name": "r²SCAN by independent particles, moved to HSE06's gap, without excitons, local fields, phonons or spin–orbit coupling", "program": "dft", "known_error": "In our tests on 54 crystals with direct gaps over 1.2 eV, it missed the refractive index measured below the gap by 3% on average, while Abbe numbers were about a quarter too high, and absorption near the edge was often only half the measured."}, "notes": ["The onsets share the error of HSE06's gap. In our tests on 80 compounds of Cu or Ag, HSE06 missed the measured gap by 0.35 eV on average, and was usually too narrow.", "Coordinates of k are in the reciprocal axes of the conventional cell.", "The remaining notes are on the crystal's structure and ground state.", "r²SCAN puts Cu's and Ag's filled d levels too high, so such a compound's gap is typically 0.6 to 1.1 eV too narrow, and can close."], "caution": "Some of these results are doubtful; see the notes after them.", "values": {"refractive_index_at_long_wavelengths": 2.82, "electronic_permittivity": 7.94, "refractive_index_at_589_nm": 3.14, "refractive_index_at_589_nm_by_polarisation": {"perpendicular to the ab plane": 3.01, "along b": 3.2, "along a": 3.21}, "birefringence_at_long_wavelengths": 0.108, "birefringence_at_589_nm": 0.2, "abbe_number": null, "onset_of_direct_absorption_at_1_per_μm_eV": 2.58, "onset_above_band_gap_eV": 0.51, "onset_of_direct_absorption_at_10_per_μm_eV": 2.82, "direct_absorption_at_589_nm_per_μm": 0, "efficiency_of_an_ideal_solar_cell_0.5_μm_thick_by_direct_absorption_percent": 9.0}, "structure": {"cell": {"a": 6.938, "b": 12.028, "c": 6.929, "beta": 109.3}, "sites": [["Ag", "2a", 0, 0, 0], ["Ag", "4g", 0, 0.3396, 0], ["Y", "2d", 0, 0.5, 0.5], ["Sc", "4h", 0, 0.1681, 0.5], ["Se", "4i", 0.2307, 0, 0.7355], ["Se", "8j", 0.249, 0.1733, 0.2651]], "relaxed_in": "r²SCAN", "starting_structure": "a calculated one from the Alexandria database"}, "ground_state": {"method": "r²SCAN", "program": "dft", "energy_above_hull_meV_per_atom": 42, "magnetic_order": "none"}, "notes_on_the_results": {"notes": ["Every transition is moved up by 0.65 eV, which makes the least direct gap 2.32 eV, as in HSE06. The band gap in HSE06 is 2.07 eV, and without phonons nothing is absorbed between the two.", "The transition across r²SCAN's least direct gap, at a point near k = (0, 0.78, 0), is forbidden or nearly so: its Kane energy 2|p|²/m is under 0.01 eV. The first transition at that point whose mean Kane energy is 1 eV or more lies 1.96 eV higher.", "The polarisations' onsets lie close together: their spread, from where one reaches 1 per μm to where all do, is 0.05 eV.", "Up to 9 eV, the mean ε₂, smoothed by 0.1 eV, has peaks of 8.3 at 3.2 eV, 13 at 4.8 eV and 9.4 at 6.1 eV.", "The mean index rises by 0.4326 from 656 to 486 nm, for an Abbe number of 5.0, which doesn't count, since the crystal absorbs at or near those wavelengths.", "Sunlight (AM1.5G) offers 13.0 mA/cm² above the band gap of 2.07 eV, of which a film 500 nm thick on a mirror, with no reflection at its front, absorbs 5.6 by direct transitions. With only the radiative loss of a perfect absorber with that gap, a film's efficiency would be 9.0%.", "Spin–orbit coupling, which is left out, narrows the band gap by 0.09 eV, and may move the onsets by as much."]}, "run_times": {"this_property": ["HSE06 single point with band energies (12 atoms, 4×4×4 k-mesh, bands at 5 k-points): 33 s on 16 vCPUs (AMD EPYC).", "r²SCAN single point with independent-particle optics (12 atoms, 4×4×4 k-mesh, 160 bands, k·p interpolation between the k-points): 1.8 min on 4 vCPUs (AMD EPYC).", "r²SCAN single point with independent-particle optics (12 atoms, 4×4×4 k-mesh, 1 k-point for the optics, 36 empty bands): 28 s on 4 vCPUs (AMD EPYC).", "Together these used 18 vCPU-minutes."]}}